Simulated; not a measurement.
{"subject": "A step of wet etching: the Si–N bond of Si(NH₂)₂F–NHSiH₃, attacked in water by acetic acid, with 3 further water molecules", "context": "The cluster is a free molecule that stands for one site of silicon nitride, with no lattice to hold it. The etchant is met in etchants and developers with acetic acid. Clusters and etchants are crossed systematically, so this needn't be a workable etch, and one step's rate isn't a film's etch rate.", "cluster_smiles": "N[Si:1](N)(F)[NH:2][SiH3]", "etchant_smiles": "[OH:3]C(C)=O", "numbered_atoms": "1 is the centre, 2 leaves it, and 3 or an atom like it attacks. Protons on N, O, S and halogens are free to move, so the names are of the starting forms.", "total_charge": 0, "method": {"search": "A learned potential (OrbMol-v2), with a correction for the solvent that we fitted to DFT, searched at random for the complexes, intermediates and saddles, with protons passing directly or by way of the other molecules. It kept only paths on which the named etchant breaks the named bond, though a water may bind the centre too, and which leave the cluster's other bonds whole. So an attack by another of the molecules, on another bond or on a capping group may be faster. Most of that search ran on a quicker network that we taught to copy the potential, which then refined the lowest. All structures are closed shells, so no path by way of radicals, or of the solid's own electrons and holes, was searched.", "structures_and_vibrations": "B3LYP-D4 in PySCF, in a C-PCM continuum of water with SMD's radii (but at least 2 Å for metals), then converged the lowest candidates, followed each saddle downhill to both its ends by relaxations in short steps, and gave the vibrations, by differences of its forces. Its basis is def2-SVP on H to F, and def2-TZVP on heavier atoms without the main groups' f functions, with diffuse functions on N, chalcogens and halogens. Every structure, vibration and energy here is from DFT or beyond. ", "energies": "Final energies are single points by PySCF, in the def2-TZVPD basis with density fitting, in SMD's continuum of water at 25 °C, with SMD18's radii for Br and I and at least 2 Å for each metal. Elements past Kr have def2's scalar-relativistic core potentials, and there is no other relativity, no spin–orbit coupling and no counterpoise correction. The second continuum is C-PCM, with 1.2 times the van der Waals radii (1.32 Å for H, and at least 2.4 Å for metals) and no surface tensions. The values in a vacuum are on the same structures. There most ions with two or more negative charges don't bind their last electrons, which only the basis holds in. CCSD(T) is a composite estimate of its basis limit in a vacuum, with ωB97M-V's solvation energy added: Hartree–Fock in quadruple zeta, MP2's correlation extrapolated from triple and quadruple zeta (both by PySCF), and Psi4's DLPNO-CCSD(T) less its local MP2 in triple zeta, with its normal cut-offs, but for a tight one on pairs and looser ones on triples. The bases are jun-cc-pV(n+d)Z for H, B to F and Al to Cl, cc-pwCVnZ for the d block, and aug-cc-pwCVnZ less its highest diffuse shell for the heavier p block, with core potentials from Cu on. The d block's outer cores and the heavier p block's d shells are correlated, and other cores are frozen. On 14 small reactions of ours, the local approximation was 0.014 eV (0.6% of their mean size) from canonical CCSD(T) on average, and at most 0.04 eV (3%), and bound every complex a little too weakly.", "charges_and_bond_orders": "Charges, Wiberg's bond orders (both in intrinsic atomic orbitals) and frontier levels are ωB97M-V's in SMD. Atoms are numbered by their lines in that point's own structure, and angles are in degrees.", "free_energies": "A free energy adds to each method's energy the zero-point and thermal terms of a rigid rotor and harmonic oscillator, with Grimme's free-rotor entropy for soft modes, at 1 mol/L. Each state is the lowest arrangement that was found for it, with no symmetry number or entropy of conformers, so values are for one bond. Changes of conformer and of hydrogen bonds, the moves of protons away from an intermediate's centre or within the reactants' and products' complexes, and a metal's uptake of water are all taken to be fast.", "barriers_and_rates": "The barrier is the largest rise in free energy along the path, from the separate reactants, their complex, or any intermediate that is reached before that rise's top. B3LYP-D4, with estimated thermal terms, judges which minima off the path are so reached. But where such a minimum seemed deep enough to raise the barrier, and its way in lay within about 30 kJ/mol of that top, ωB97M-V at 25 °C settles it for all methods. Every method's barrier is along the path that is lowest by ωB97M-V, which needn't be its own lowest. Rates are Eyring's, with no tunnelling or recrossing. The continuum is that of pure water at 25 °C at every temperature, which is a rough stand-in for a hot or concentrated bath, and its own entropy is counted in the energy. Bringing molecules together costs a gas's entropy here, so a barrier from the separate reactants probably grows too fast with temperature, by roughly 15 kJ/mol in 100 K, and these rates give no reliable activation energy."}, "known_errors": "These calculations missed their check against measurements, in every method. On 31 measured rates of molecules in water, ωB97M-V's barriers are 13 kJ/mol (17%) off on average, which is over a hundredfold in rate. It orders 49 of 53 clearly different pairs of molecules' rates rightly, but its differences are about as far off as the measured ones are large. Against 19 etch rates of Si, Ge and their compounds, each taken as one site's barrier, it's 27 kJ/mol (30%) off, and orders only 16 of 21 clear pairs rightly, so it doesn't predict selectivities. Its 22 activation energies are 30 kJ/mol (51%) too low on average. No molecule tested an oxidation, fluoride's attack on Si, or any bond of Si or Ge but Si–O, and nothing tested HfO₂, ZrO₂, a low-k film or any III–V compound but AlN. For Si–N bonds, ωB97M-V's barriers are 38 kJ/mol (40%) too low on average against six etch rates of silicon nitride, and they wrongly make it faster than silica in dilute HF. In our own tests, three new searches in place of the one, with an earlier and less thorough way of following them up, moved 102 barriers by 4 kJ/mol (6%) on average, 13 of them by over 10, and by at most 26. Converging and vibrating the structures again in a triple-zeta basis on every atom moved 21 smaller cases' barriers by 1.2 kJ/mol (1.4%) on average, and by at most 4. The forces leave out the grid's response. Adding it, on a finer grid, moved 34 structures' free energies by 0.3 kJ/mol on average (0.4% of a typical barrier), and by at most 3.", "separate_reactants": {"about": "The zero of every level is the cluster alone at 1 mol/L, and the etchant together with its waters at 1 mol/L, each in the continuum.", "cluster": {"centre": "Si2", "centre's_charge": 1.85, "centre's_neighbours": [{"atoms": "Si2–N5", "group": "NH(Si), which leaves", "length_ang": 1.715, "bond_order": 0.76, "charge": -1.21, "hydrogen_bonds_accepted": 0}, {"atoms": "Si2–N1", "group": "NH₂", "length_ang": 1.704, "bond_order": 0.82, "charge": -1.06, "hydrogen_bonds_accepted": 0, "angle_from_the_leaving_atom": 121}, {"atoms": "Si2–N3", "group": "NH₂", "length_ang": 1.691, "bond_order": 0.86, "charge": -1.05, "hydrogen_bonds_accepted": 0, "angle_from_the_leaving_atom": 106}, {"atoms": "Si2–F4", "group": "F", "length_ang": 1.635, "bond_order": 0.59, "charge": -0.6, "hydrogen_bonds_accepted": 0, "angle_from_the_leaving_atom": 104}], "highest_filled_eV": -9.524, "lowest_empty_eV": 0.815}, "etchant_with_its_waters": {"molecules": "C₂H₄O₂ + 3 H₂O", "highest_filled_eV": -10.681}}, "mechanism": "associative: the centre takes a new group, and the bond breaks afterwards", "lowest_path_found": [{"point": "the reactants' complex", "molecules": "Si₂H₉N₃F⁺ + C₂H₃O₂⁻ + 3 H₂O", "free_energy_at_25_C_kJ_per_mol": {"ωB97M-V": 24.3, "PBE0-D3(BJ)": 17.4, "r²SCAN-D4": 16.1, "LC-ωPBE-D3(BJ)": 22.6, "ωB97M-V in C-PCM": 34.4}, "energy_without_thermal_terms_by_ωB97M-V_kJ_per_mol": -40.1, "centre": "Si2", "centre's_charge": 1.89, "centre's_neighbours": [{"atoms": "Si2–N5", "group": "NH(Si), which leaves", "length_ang": 1.678, "bond_order": 0.86, "charge": -1.2, "hydrogen_bonds_accepted": 0}, {"atoms": "Si2–N1", "group": "NH₂", "length_ang": 1.673, "bond_order": 0.91, "charge": -1.05, "hydrogen_bonds_accepted": 0, "angle_from_the_leaving_atom": 114}, {"atoms": "Si2–N3", "group": "NH₃", "length_ang": 1.808, "bond_order": 0.58, "charge": -0.82, "hydrogen_bonds_accepted": 0, "angle_from_the_leaving_atom": 112}, {"atoms": "Si2–F4", "group": "F", "length_ang": 1.617, "bond_order": 0.62, "charge": -0.58, "hydrogen_bonds_accepted": 0, "angle_from_the_leaving_atom": 108}]}, {"point": "saddle 1", "what": "Between the two ends of its descents, Si2–O11 forms.", "unstable_mode_per_cm": "118i", "that_mode_mostly_changes": ["Si2–O11"], "free_energy_at_25_C_kJ_per_mol": {"ωB97M-V": 30.6, "PBE0-D3(BJ)": 32.0, "r²SCAN-D4": 28.4, "LC-ωPBE-D3(BJ)": 29.7, "ωB97M-V in C-PCM": 44.4}, "energy_without_thermal_terms_by_ωB97M-V_kJ_per_mol": -34.3, "centre": "Si2", "centre's_charge": 1.85, "centre's_neighbours": [{"atoms": "Si2–N5", "group": "NH(Si), which leaves", "length_ang": 1.696, "bond_order": 0.81, "charge": -1.2, "hydrogen_bonds_accepted": 0}, {"atoms": "Si2–N1", "group": "NH₂", "length_ang": 1.681, "bond_order": 0.9, "charge": -1.04, "hydrogen_bonds_accepted": 0, "angle_from_the_leaving_atom": 125}, {"atoms": "Si2–N3", "group": "NH₃", "length_ang": 1.84, "bond_order": 0.55, "charge": -0.8, "hydrogen_bonds_accepted": 0, "angle_from_the_leaving_atom": 112}, {"atoms": "Si2–F4", "group": "F", "length_ang": 1.646, "bond_order": 0.57, "charge": -0.61, "hydrogen_bonds_accepted": 0, "angle_from_the_leaving_atom": 102}, {"atoms": "Si2–O11", "group": "OH₂", "length_ang": 2.377, "bond_order": 0.17, "charge": -0.75, "hydrogen_bonds_accepted": 0, "angle_from_the_leaving_atom": 83}]}, {"point": "intermediate 1", "what": "an adduct", "molecules": "Si₂H₁₁N₃OF⁺ + C₂H₃O₂⁻ + 2 H₂O", "free_energy_at_25_C_kJ_per_mol": {"ωB97M-V": 5.7, "PBE0-D3(BJ)": -1.2, "r²SCAN-D4": -7.2, "LC-ωPBE-D3(BJ)": -0.2, "ωB97M-V in C-PCM": 16.2}, "energy_without_thermal_terms_by_ωB97M-V_kJ_per_mol": -69.0, "centre": "Si2", "centre's_charge": 1.82, "centre's_neighbours": [{"atoms": "Si2–N5", "group": "NH(Si), which leaves", "length_ang": 1.717, "bond_order": 0.8, "charge": -1.18, "hydrogen_bonds_accepted": 0}, {"atoms": "Si2–N1", "group": "NH₂", "length_ang": 1.73, "bond_order": 0.8, "charge": -1.0, "hydrogen_bonds_accepted": 1, "angle_from_the_leaving_atom": 131}, {"atoms": "Si2–N3", "group": "NH₃", "length_ang": 1.867, "bond_order": 0.52, "charge": -0.79, "hydrogen_bonds_accepted": 0, "angle_from_the_leaving_atom": 115}, {"atoms": "Si2–F4", "group": "F", "length_ang": 1.711, "bond_order": 0.48, "charge": -0.64, "hydrogen_bonds_accepted": 0, "angle_from_the_leaving_atom": 92}, {"atoms": "Si2–O11", "group": "OH₂", "length_ang": 1.851, "bond_order": 0.45, "charge": -0.76, "hydrogen_bonds_accepted": 0, "angle_from_the_leaving_atom": 90}]}, {"point": "saddle 2", "what": "Between the two ends of its descents, H26 moves from O11 to O10.", "unstable_mode_per_cm": "731i", "that_mode_mostly_changes": ["O11–H26", "O10–H26"], "free_energy_at_25_C_kJ_per_mol": {"ωB97M-V": -3.1, "PBE0-D3(BJ)": -6.8, "r²SCAN-D4": -15.1, "LC-ωPBE-D3(BJ)": -7.6, "ωB97M-V in C-PCM": 3.2}, "energy_without_thermal_terms_by_ωB97M-V_kJ_per_mol": -66.0, "note": "By ωB97M-V, with the thermal terms, it lies under a neighbouring minimum, and so is no barrier from that side.", "centre": "Si2", "centre's_charge": 1.81, "centre's_neighbours": [{"atoms": "Si2–N5", "group": "NH(Si), which leaves", "length_ang": 1.73, "bond_order": 0.76, "charge": -1.18, "hydrogen_bonds_accepted": 0}, {"atoms": "Si2–N1", "group": "NH₃", "length_ang": 1.878, "bond_order": 0.5, "charge": -0.79, "hydrogen_bonds_accepted": 0, "angle_from_the_leaving_atom": 113}, {"atoms": "Si2–N3", "group": "NH₂", "length_ang": 1.708, "bond_order": 0.85, "charge": -1.03, "hydrogen_bonds_accepted": 0, "angle_from_the_leaving_atom": 130}, {"atoms": "Si2–F4", "group": "F", "length_ang": 1.728, "bond_order": 0.47, "charge": -0.65, "hydrogen_bonds_accepted": 0, "angle_from_the_leaving_atom": 90}, {"atoms": "Si2–O11", "group": "OH", "length_ang": 1.81, "bond_order": 0.49, "charge": -0.82, "hydrogen_bonds_accepted": 1, "angle_from_the_leaving_atom": 93}], "other_changing_bonds": [{"atoms": "O10–H26", "length_ang": 1.188, "bond_order": 0.44}, {"atoms": "O11–H26", "length_ang": 1.235, "bond_order": 0.39}], "other_imaginary_modes_counted_as_real_per_cm": ["18i"]}, {"point": "intermediate 2", "what": "an adduct", "molecules": "Si₂H₁₀N₃OF + C₂H₄O₂ + 2 H₂O", "free_energy_at_25_C_kJ_per_mol": {"ωB97M-V": -23.2, "PBE0-D3(BJ)": -22.8, "r²SCAN-D4": -30.7, "LC-ωPBE-D3(BJ)": -24.2, "ωB97M-V in C-PCM": -17.0}, "energy_without_thermal_terms_by_ωB97M-V_kJ_per_mol": -101.8, "centre": "Si2", "centre's_charge": 1.8, "centre's_neighbours": [{"atoms": "Si2–N5", "group": "NH(Si), which leaves", "length_ang": 1.733, "bond_order": 0.77, "charge": -1.18, "hydrogen_bonds_accepted": 0}, {"atoms": "Si2–N1", "group": "NH₃", "length_ang": 1.978, "bond_order": 0.43, "charge": -0.77, "hydrogen_bonds_accepted": 0, "angle_from_the_leaving_atom": 90}, {"atoms": "Si2–N3", "group": "NH₂", "length_ang": 1.748, "bond_order": 0.74, "charge": -1.01, "hydrogen_bonds_accepted": 1, "angle_from_the_leaving_atom": 125}, {"atoms": "Si2–F4", "group": "F", "length_ang": 1.722, "bond_order": 0.47, "charge": -0.64, "hydrogen_bonds_accepted": 0, "angle_from_the_leaving_atom": 91}, {"atoms": "Si2–O11", "group": "OH", "length_ang": 1.691, "bond_order": 0.66, "charge": -0.88, "hydrogen_bonds_accepted": 1, "angle_from_the_leaving_atom": 119}]}, {"point": "saddle 3", "what": "Between the two ends of its descents, H16 moves from O13 to N3 and H22 moves from O10 to O13.", "unstable_mode_per_cm": "129i", "that_mode_mostly_changes": ["O10–H22", "O13–H22", "N3–H16"], "free_energy_at_25_C_kJ_per_mol": {"ωB97M-V": -8.6, "PBE0-D3(BJ)": -17.7, "r²SCAN-D4": -28.3, "LC-ωPBE-D3(BJ)": -14.2, "ωB97M-V in C-PCM": 0.9}, "energy_without_thermal_terms_by_ωB97M-V_kJ_per_mol": -82.4, "centre": "Si2", "centre's_charge": 1.81, "centre's_neighbours": [{"atoms": "Si2–N5", "group": "NH(Si), which leaves", "length_ang": 1.729, "bond_order": 0.78, "charge": -1.18, "hydrogen_bonds_accepted": 0}, {"atoms": "Si2–N1", "group": "NH₃", "length_ang": 2.026, "bond_order": 0.4, "charge": -0.77, "hydrogen_bonds_accepted": 0, "angle_from_the_leaving_atom": 89}, {"atoms": "Si2–N3", "group": "NH₂", "length_ang": 1.767, "bond_order": 0.7, "charge": -0.99, "hydrogen_bonds_accepted": 1, "angle_from_the_leaving_atom": 125}, {"atoms": "Si2–F4", "group": "F", "length_ang": 1.709, "bond_order": 0.48, "charge": -0.64, "hydrogen_bonds_accepted": 0, "angle_from_the_leaving_atom": 91}, {"atoms": "Si2–O11", "group": "OH", "length_ang": 1.67, "bond_order": 0.71, "charge": -0.91, "hydrogen_bonds_accepted": 1, "angle_from_the_leaving_atom": 121}], "other_changing_bonds": [{"atoms": "N3–H16", "length_ang": 1.615, "bond_order": 0.2}, {"atoms": "O10–H22", "length_ang": 1.332, "bond_order": 0.32}, {"atoms": "O13–H16", "length_ang": 1.044, "bond_order": 0.64}, {"atoms": "O13–H22", "length_ang": 1.114, "bond_order": 0.52}]}, {"point": "intermediate 3", "what": "an adduct", "molecules": "Si₂H₁₁N₃OF⁺ + C₂H₃O₂⁻ + 2 H₂O", "free_energy_at_25_C_kJ_per_mol": {"ωB97M-V": -32.3, "PBE0-D3(BJ)": -37.6, "r²SCAN-D4": -45.3, "LC-ωPBE-D3(BJ)": -36.5, "ωB97M-V in C-PCM": -21.2}, "energy_without_thermal_terms_by_ωB97M-V_kJ_per_mol": -118.0, "centre": "Si2", "centre's_charge": 1.83, "centre's_neighbours": [{"atoms": "Si2–N5", "group": "NH(Si), which leaves", "length_ang": 1.714, "bond_order": 0.82, "charge": -1.18, "hydrogen_bonds_accepted": 0}, {"atoms": "Si2–N1", "group": "NH₃", "length_ang": 1.971, "bond_order": 0.45, "charge": -0.78, "hydrogen_bonds_accepted": 0, "angle_from_the_leaving_atom": 91}, {"atoms": "Si2–N3", "group": "NH₃", "length_ang": 1.869, "bond_order": 0.52, "charge": -0.79, "hydrogen_bonds_accepted": 0, "angle_from_the_leaving_atom": 118}, {"atoms": "Si2–F4", "group": "F", "length_ang": 1.7, "bond_order": 0.49, "charge": -0.63, "hydrogen_bonds_accepted": 0, "angle_from_the_leaving_atom": 92}, {"atoms": "Si2–O11", "group": "OH", "length_ang": 1.648, "bond_order": 0.76, "charge": -0.9, "hydrogen_bonds_accepted": 1, "angle_from_the_leaving_atom": 128}]}, {"point": "saddle 4", "what": "Between the two ends of its descents, Si2–O7 forms.", "unstable_mode_per_cm": "62i", "that_mode_mostly_changes": ["Si2–O7"], "free_energy_at_25_C_kJ_per_mol": {"ωB97M-V": -13.9, "PBE0-D3(BJ)": -8.7, "r²SCAN-D4": -20.1, "LC-ωPBE-D3(BJ)": -14.5, "ωB97M-V in C-PCM": -1.0}, "energy_without_thermal_terms_by_ωB97M-V_kJ_per_mol": -94.6, "centre": "Si2", "centre's_charge": 1.81, "centre's_neighbours": [{"atoms": "Si2–N5", "group": "NH(Si), which leaves", "length_ang": 1.752, "bond_order": 0.69, "charge": -1.21, "hydrogen_bonds_accepted": 0}, {"atoms": "Si2–N1", "group": "NH₃", "length_ang": 1.911, "bond_order": 0.48, "charge": -0.77, "hydrogen_bonds_accepted": 0, "angle_from_the_leaving_atom": 97}, {"atoms": "Si2–N3", "group": "NH₃", "length_ang": 1.944, "bond_order": 0.47, "charge": -0.75, "hydrogen_bonds_accepted": 0, "angle_from_the_leaving_atom": 96}, {"atoms": "Si2–F4", "group": "F", "length_ang": 1.686, "bond_order": 0.51, "charge": -0.62, "hydrogen_bonds_accepted": 0, "angle_from_the_leaving_atom": 96}, {"atoms": "Si2–O7", "group": "O(C)", "length_ang": 2.327, "bond_order": 0.22, "charge": -0.64, "hydrogen_bonds_accepted": 2, "angle_from_the_leaving_atom": 175}, {"atoms": "Si2–O11", "group": "OH", "length_ang": 1.688, "bond_order": 0.68, "charge": -0.94, "hydrogen_bonds_accepted": 0, "angle_from_the_leaving_atom": 100}]}, {"point": "intermediate 4", "what": "an adduct", "molecules": "Si₂C₂H₁₄N₃O₃F + 2 H₂O", "free_energy_at_25_C_kJ_per_mol": {"ωB97M-V": -42.1, "PBE0-D3(BJ)": -39.6, "r²SCAN-D4": -49.4, "LC-ωPBE-D3(BJ)": -47.4, "ωB97M-V in C-PCM": -28.6}, "energy_without_thermal_terms_by_ωB97M-V_kJ_per_mol": -129.3, "centre": "Si2", "centre's_charge": 1.79, "centre's_neighbours": [{"atoms": "Si2–N5", "group": "NH(Si), which leaves", "length_ang": 1.803, "bond_order": 0.63, "charge": -1.17, "hydrogen_bonds_accepted": 1}, {"atoms": "Si2–N1", "group": "NH₃", "length_ang": 1.965, "bond_order": 0.44, "charge": -0.75, "hydrogen_bonds_accepted": 0, "angle_from_the_leaving_atom": 94}, {"atoms": "Si2–N3", "group": "NH₃", "length_ang": 1.954, "bond_order": 0.45, "charge": -0.75, "hydrogen_bonds_accepted": 0, "angle_from_the_leaving_atom": 94}, {"atoms": "Si2–F4", "group": "F", "length_ang": 1.711, "bond_order": 0.48, "charge": -0.64, "hydrogen_bonds_accepted": 0, "angle_from_the_leaving_atom": 90}, {"atoms": "Si2–O7", "group": "O(C)", "length_ang": 1.874, "bond_order": 0.46, "charge": -0.65, "hydrogen_bonds_accepted": 0, "angle_from_the_leaving_atom": 174}, {"atoms": "Si2–O11", "group": "OH", "length_ang": 1.715, "bond_order": 0.62, "charge": -0.93, "hydrogen_bonds_accepted": 1, "angle_from_the_leaving_atom": 93}]}, {"point": "saddle 5", "what": "Between the two ends of its descents, H30 moves from O12 to N5.", "unstable_mode_per_cm": "492i", "that_mode_mostly_changes": ["O12–H30", "N5–H30"], "free_energy_at_25_C_kJ_per_mol": {"ωB97M-V": -7.9, "PBE0-D3(BJ)": -11.6, "r²SCAN-D4": -24.0, "LC-ωPBE-D3(BJ)": -17.3, "ωB97M-V in C-PCM": 4.0}, "energy_without_thermal_terms_by_ωB97M-V_kJ_per_mol": -88.0, "note": "By ωB97M-V, with the thermal terms, it lies under a neighbouring minimum, and so is no barrier from that side.", "centre": "Si2", "centre's_charge": 1.79, "centre's_neighbours": [{"atoms": "Si2–N5", "group": "NH₂(Si), which leaves", "length_ang": 1.894, "bond_order": 0.53, "charge": -1.0, "hydrogen_bonds_accepted": 0}, {"atoms": "Si2–N1", "group": "NH₃", "length_ang": 1.959, "bond_order": 0.46, "charge": -0.75, "hydrogen_bonds_accepted": 0, "angle_from_the_leaving_atom": 175}, {"atoms": "Si2–N3", "group": "NH₃", "length_ang": 1.929, "bond_order": 0.48, "charge": -0.77, "hydrogen_bonds_accepted": 0, "angle_from_the_leaving_atom": 93}, {"atoms": "Si2–F4", "group": "F", "length_ang": 1.703, "bond_order": 0.49, "charge": -0.63, "hydrogen_bonds_accepted": 0, "angle_from_the_leaving_atom": 89}, {"atoms": "Si2–O7", "group": "O(C)", "length_ang": 1.815, "bond_order": 0.49, "charge": -0.65, "hydrogen_bonds_accepted": 0, "angle_from_the_leaving_atom": 92}, {"atoms": "Si2–O11", "group": "OH", "length_ang": 1.714, "bond_order": 0.62, "charge": -0.93, "hydrogen_bonds_accepted": 1, "angle_from_the_leaving_atom": 94}], "other_changing_bonds": [{"atoms": "N5–H30", "length_ang": 1.183, "bond_order": 0.55}, {"atoms": "O12–H30", "length_ang": 1.364, "bond_order": 0.31}]}, {"point": "intermediate 5", "what": "an adduct", "molecules": "Si₂C₂H₁₅N₃O₃F⁺ + OH⁻ + H₂O", "free_energy_at_25_C_kJ_per_mol": {"ωB97M-V": -5.9, "PBE0-D3(BJ)": -8.0, "r²SCAN-D4": -18.9, "LC-ωPBE-D3(BJ)": -14.6, "ωB97M-V in C-PCM": 7.0}, "energy_without_thermal_terms_by_ωB97M-V_kJ_per_mol": -88.6, "centre": "Si2", "centre's_charge": 1.8, "centre's_neighbours": [{"atoms": "Si2–N5", "group": "NH₂(Si), which leaves", "length_ang": 1.923, "bond_order": 0.5, "charge": -0.96, "hydrogen_bonds_accepted": 0}, {"atoms": "Si2–N1", "group": "NH₃", "length_ang": 1.95, "bond_order": 0.46, "charge": -0.75, "hydrogen_bonds_accepted": 0, "angle_from_the_leaving_atom": 175}, {"atoms": "Si2–N3", "group": "NH₃", "length_ang": 1.917, "bond_order": 0.49, "charge": -0.78, "hydrogen_bonds_accepted": 0, "angle_from_the_leaving_atom": 92}, {"atoms": "Si2–F4", "group": "F", "length_ang": 1.701, "bond_order": 0.49, "charge": -0.63, "hydrogen_bonds_accepted": 0, "angle_from_the_leaving_atom": 88}, {"atoms": "Si2–O7", "group": "O(C)", "length_ang": 1.81, "bond_order": 0.5, "charge": -0.65, "hydrogen_bonds_accepted": 0, "angle_from_the_leaving_atom": 91}, {"atoms": "Si2–O11", "group": "OH", "length_ang": 1.71, "bond_order": 0.63, "charge": -0.93, "hydrogen_bonds_accepted": 1, "angle_from_the_leaving_atom": 93}]}, {"point": "saddle 6", "what": "Between the two ends of its descents, H31 moves from N3 to O12.", "unstable_mode_per_cm": "994i", "that_mode_mostly_changes": ["O12–H31", "N3–H31"], "free_energy_at_25_C_kJ_per_mol": {"ωB97M-V": -1.8, "PBE0-D3(BJ)": -6.0, "r²SCAN-D4": -18.1, "LC-ωPBE-D3(BJ)": -10.9, "ωB97M-V in C-PCM": 8.6}, "energy_without_thermal_terms_by_ωB97M-V_kJ_per_mol": -79.3, "centre": "Si2", "centre's_charge": 1.79, "centre's_neighbours": [{"atoms": "Si2–N5", "group": "NH₂(Si), which leaves", "length_ang": 1.962, "bond_order": 0.46, "charge": -0.93, "hydrogen_bonds_accepted": 0}, {"atoms": "Si2–N1", "group": "NH₃", "length_ang": 1.951, "bond_order": 0.46, "charge": -0.75, "hydrogen_bonds_accepted": 0, "angle_from_the_leaving_atom": 173}, {"atoms": "Si2–N3", "group": "NH₃", "length_ang": 1.854, "bond_order": 0.57, "charge": -0.88, "hydrogen_bonds_accepted": 0, "angle_from_the_leaving_atom": 93}, {"atoms": "Si2–F4", "group": "F", "length_ang": 1.706, "bond_order": 0.49, "charge": -0.63, "hydrogen_bonds_accepted": 0, "angle_from_the_leaving_atom": 88}, {"atoms": "Si2–O7", "group": "O(C)", "length_ang": 1.836, "bond_order": 0.48, "charge": -0.65, "hydrogen_bonds_accepted": 0, "angle_from_the_leaving_atom": 88}, {"atoms": "Si2–O11", "group": "OH", "length_ang": 1.713, "bond_order": 0.63, "charge": -0.93, "hydrogen_bonds_accepted": 1, "angle_from_the_leaving_atom": 93}], "other_changing_bonds": [{"atoms": "N3–H31", "length_ang": 1.262, "bond_order": 0.47}, {"atoms": "O12–H31", "length_ang": 1.251, "bond_order": 0.4}]}, {"point": "intermediate 6", "what": "an adduct", "molecules": "Si₂C₂H₁₄N₃O₃F + 2 H₂O", "free_energy_at_25_C_kJ_per_mol": {"ωB97M-V": -11.0, "PBE0-D3(BJ)": -7.4, "r²SCAN-D4": -17.6, "LC-ωPBE-D3(BJ)": -15.0, "ωB97M-V in C-PCM": 1.2}, "energy_without_thermal_terms_by_ωB97M-V_kJ_per_mol": -98.6, "centre": "Si2", "centre's_charge": 1.78, "centre's_neighbours": [{"atoms": "Si2–N5", "group": "NH₂(Si), which leaves", "length_ang": 1.987, "bond_order": 0.43, "charge": -0.91, "hydrogen_bonds_accepted": 0}, {"atoms": "Si2–N1", "group": "NH₃", "length_ang": 1.961, "bond_order": 0.45, "charge": -0.75, "hydrogen_bonds_accepted": 0, "angle_from_the_leaving_atom": 171}, {"atoms": "Si2–N3", "group": "NH₂", "length_ang": 1.798, "bond_order": 0.66, "charge": -1.0, "hydrogen_bonds_accepted": 1, "angle_from_the_leaving_atom": 93}, {"atoms": "Si2–F4", "group": "F", "length_ang": 1.71, "bond_order": 0.48, "charge": -0.63, "hydrogen_bonds_accepted": 0, "angle_from_the_leaving_atom": 87}, {"atoms": "Si2–O7", "group": "O(C)", "length_ang": 1.874, "bond_order": 0.46, "charge": -0.65, "hydrogen_bonds_accepted": 0, "angle_from_the_leaving_atom": 85}, {"atoms": "Si2–O11", "group": "OH", "length_ang": 1.714, "bond_order": 0.62, "charge": -0.93, "hydrogen_bonds_accepted": 1, "angle_from_the_leaving_atom": 92}]}, {"point": "saddle 7", "what": "Between the two ends of its descents, Si2–N5 breaks.", "unstable_mode_per_cm": "88i", "that_mode_mostly_changes": ["Si2–N5"], "free_energy_at_25_C_kJ_per_mol": {"ωB97M-V": 3.5, "PBE0-D3(BJ)": 9.6, "r²SCAN-D4": -1.8, "LC-ωPBE-D3(BJ)": 5.1, "ωB97M-V in C-PCM": 13.4}, "energy_without_thermal_terms_by_ωB97M-V_kJ_per_mol": -73.9, "centre": "Si2", "centre's_charge": 1.84, "centre's_neighbours": [{"atoms": "Si2–N5", "group": "NH₂(Si), which leaves", "length_ang": 2.704, "bond_order": 0.12, "charge": -1.0, "hydrogen_bonds_accepted": 0}, {"atoms": "Si2–N1", "group": "NH₂", "length_ang": 1.758, "bond_order": 0.72, "charge": -1.01, "hydrogen_bonds_accepted": 1, "angle_from_the_leaving_atom": 174}, {"atoms": "Si2–N3", "group": "NH₃", "length_ang": 1.942, "bond_order": 0.46, "charge": -0.76, "hydrogen_bonds_accepted": 0, "angle_from_the_leaving_atom": 84}, {"atoms": "Si2–F4", "group": "F", "length_ang": 1.667, "bond_order": 0.55, "charge": -0.62, "hydrogen_bonds_accepted": 0, "angle_from_the_leaving_atom": 73}, {"atoms": "Si2–O7", "group": "O(C)", "length_ang": 1.797, "bond_order": 0.52, "charge": -0.64, "hydrogen_bonds_accepted": 0, "angle_from_the_leaving_atom": 81}, {"atoms": "Si2–O11", "group": "OH", "length_ang": 1.682, "bond_order": 0.68, "charge": -0.9, "hydrogen_bonds_accepted": 1, "angle_from_the_leaving_atom": 80}]}, {"point": "the products' complex", "molecules": "SiC₂H₉N₂O₃F + SiH₅N + 2 H₂O", "free_energy_at_25_C_kJ_per_mol": {"ωB97M-V": -40.2, "PBE0-D3(BJ)": -41.2, "r²SCAN-D4": -49.1, "LC-ωPBE-D3(BJ)": -39.8, "ωB97M-V in C-PCM": -35.6}, "energy_without_thermal_terms_by_ωB97M-V_kJ_per_mol": -117.5, "centre": "Si2", "centre's_charge": 1.86, "centre's_neighbours": [{"atoms": "Si2–N5", "group": "NH₂(Si), which leaves", "length_ang": 4.496, "bond_order": 0, "charge": -1.01, "hydrogen_bonds_accepted": 1}, {"atoms": "Si2–N1", "group": "NH₃", "length_ang": 1.943, "bond_order": 0.45, "charge": -0.78, "hydrogen_bonds_accepted": 0}, {"atoms": "Si2–N3", "group": "NH₂", "length_ang": 1.722, "bond_order": 0.78, "charge": -1.03, "hydrogen_bonds_accepted": 1}, {"atoms": "Si2–F4", "group": "F", "length_ang": 1.642, "bond_order": 0.58, "charge": -0.6, "hydrogen_bonds_accepted": 0}, {"atoms": "Si2–O7", "group": "O(C)", "length_ang": 1.83, "bond_order": 0.48, "charge": -0.65, "hydrogen_bonds_accepted": 0}, {"atoms": "Si2–O11", "group": "OH", "length_ang": 1.651, "bond_order": 0.75, "charge": -0.94, "hydrogen_bonds_accepted": 0}]}], "another_path": {"mechanism": "associative: the centre takes a new group, and the bond breaks afterwards", "points": ["the reactants' complex", {"point": "saddle 8", "what": "Between the two ends of its descents, Si2–O11 forms and H26 moves from O11 to O10.", "unstable_mode_per_cm": "125i", "that_mode_mostly_changes": ["Si2–O11"], "free_energy_at_25_C_kJ_per_mol": {"ωB97M-V": 35.7, "PBE0-D3(BJ)": 38.5, "r²SCAN-D4": 34.3, "LC-ωPBE-D3(BJ)": 36.6, "ωB97M-V in C-PCM": 48.5}, "energy_without_thermal_terms_by_ωB97M-V_kJ_per_mol": -30.9, "centre": "Si2", "centre's_charge": 1.85, "centre's_neighbours": [{"atoms": "Si2–N5", "group": "NH(Si), which leaves", "length_ang": 1.699, "bond_order": 0.8, "charge": -1.2, "hydrogen_bonds_accepted": 0}, {"atoms": "Si2–N1", "group": "NH₂", "length_ang": 1.682, "bond_order": 0.9, "charge": -1.03, "hydrogen_bonds_accepted": 0, "angle_from_the_leaving_atom": 125}, {"atoms": "Si2–N3", "group": "NH₃", "length_ang": 1.83, "bond_order": 0.57, "charge": -0.8, "hydrogen_bonds_accepted": 0, "angle_from_the_leaving_atom": 111}, {"atoms": "Si2–F4", "group": "F", "length_ang": 1.646, "bond_order": 0.57, "charge": -0.61, "hydrogen_bonds_accepted": 0, "angle_from_the_leaving_atom": 103}, {"atoms": "Si2–O11", "group": "OH₂", "length_ang": 2.389, "bond_order": 0.17, "charge": -0.76, "hydrogen_bonds_accepted": 0, "angle_from_the_leaving_atom": 84}]}, "intermediate 2", "saddle 3", "intermediate 3", "saddle 4", "intermediate 4", "saddle 5", "intermediate 5", "saddle 6", "intermediate 6", "saddle 7", "the products' complex"]}, "other_minima": [{"point": "intermediate 7", "what": "an adduct", "molecules": "Si₂C₂H₁₂N₃O₂F + 3 H₂O", "free_energy_at_25_C_kJ_per_mol": {"ωB97M-V": -12.7, "PBE0-D3(BJ)": -12.2, "r²SCAN-D4": -17.0, "LC-ωPBE-D3(BJ)": -13.2, "ωB97M-V in C-PCM": -5.8}, "energy_without_thermal_terms_by_ωB97M-V_kJ_per_mol": -88.5, "centre": "Si2", "centre's_charge": 1.8, "centre's_neighbours": [{"atoms": "Si2–N5", "group": "NH(Si), which leaves", "length_ang": 1.723, "bond_order": 0.79, "charge": -1.18, "hydrogen_bonds_accepted": 0}, {"atoms": "Si2–N1", "group": "NH₃", "length_ang": 1.964, "bond_order": 0.45, "charge": -0.77, "hydrogen_bonds_accepted": 0, "angle_from_the_leaving_atom": 91}, {"atoms": "Si2–N3", "group": "NH₂", "length_ang": 1.733, "bond_order": 0.78, "charge": -1.01, "hydrogen_bonds_accepted": 1, "angle_from_the_leaving_atom": 127}, {"atoms": "Si2–F4", "group": "F", "length_ang": 1.647, "bond_order": 0.57, "charge": -0.6, "hydrogen_bonds_accepted": 0, "angle_from_the_leaving_atom": 117}, {"atoms": "Si2–O10", "group": "O(C)", "length_ang": 1.808, "bond_order": 0.48, "charge": -0.64, "hydrogen_bonds_accepted": 0, "angle_from_the_leaving_atom": 88}]}], "net_reaction": {"about": "That bond's reaction with the neutral reagent, between separate molecules in the continuum with no explicit water, each at 1 mol/L but for water, which is pure. Against eight measured equilibria, ωB97M-V's net reactions are 28 kJ/mol (109%) too favourable for the four in which HF replaces a borate's OH, and 6 (47%) off on average for the rest.", "smiles": "CC(=O)O + N[Si](N)(F)N[SiH3] >> CC(=O)O[Si](N)(N)F + N[SiH3]", "free_energy_at_25_C_kJ_per_mol": {"ωB97M-V": -17.5, "PBE0-D3(BJ)": -13.2, "r²SCAN-D4": -18.6, "LC-ωPBE-D3(BJ)": -13.6, "CCSD(T)": -17.0, "ωB97M-V in C-PCM": -20.7}, "energy_without_thermal_terms_by_ωB97M-V_kJ_per_mol": -16.6}, "other_saddles_or_held_points": {"about": "These are the structures' own B3LYP-D4 energies, with no thermal terms, above the reactants' complex. None is on the paths above.", "list": [{"between": ["intermediate 5", "an adduct"], "is_a_saddle": true, "energy_kJ_per_mol": -8.1, "changing_bonds_ang": ["O–H 1.25", "O–H 1.18"]}, {"between": ["intermediate 4", "an adduct"], "is_a_saddle": true, "energy_kJ_per_mol": -4.7, "changing_bonds_ang": ["O–H 1.18", "O–H 1.25", "O–H 1.80"]}, {"between": ["the products' complex", "an adduct"], "is_a_saddle": true, "energy_kJ_per_mol": 8.7, "changing_bonds_ang": ["Si–N 2.75"]}, {"between": ["the reactants' complex", "intermediate 7"], "is_a_saddle": true, "energy_kJ_per_mol": 9.9, "changing_bonds_ang": ["Si–O 2.88"]}, {"between": ["the reactants' complex", "an adduct"], "is_a_saddle": true, "energy_kJ_per_mol": 18.6, "changing_bonds_ang": ["Si–O 2.94"]}, {"between": ["the products' complex", "intermediate 5"], "is_a_saddle": true, "energy_kJ_per_mol": 29.2, "changing_bonds_ang": ["N–H 1.10", "Si–N 3.14", "O–H 1.54"]}, {"between": ["intermediate 1", "an adduct"], "is_a_saddle": true, "energy_kJ_per_mol": 30.0, "changing_bonds_ang": ["N–H 2.42"]}]}, "starts_in_the_search": 8650, "series": ["Si–NHSiH₃, with NH₂ or F on the centre, in which what changes is the number of F groups on the centre", "Si(NH₂)₂F–NHSiH₃ with each etchant"], "structures_ang": {"the separate cluster": ["N 1.978 -0.869 -0.623", "Si 0.960 0.347 0.002", "N 0.680 -0.005 1.632", "F 1.819 1.703 -0.305", "N -0.572 0.676 -0.695", "Si -2.114 -0.007 -0.296", "H 1.685 -1.843 -0.571", "H 2.507 -0.700 -1.476", "H 1.382 -0.459 2.212", "H -0.009 0.494 2.191", "H -0.570 1.290 -1.511", "H -3.070 0.368 -1.366", "H -2.635 0.493 1.004", "H -2.042 -1.488 -0.196"], "the reactants' complex": ["N 1.495 -1.910 -2.651", "Si 1.538 -0.471 -1.799", "N 0.102 0.487 -2.341", "F 2.708 0.571 -2.200", "N 1.569 -0.672 -0.133", "Si 1.055 -1.994 0.876", "O -0.352 1.048 2.607", "C -1.387 0.699 1.976", "C -2.378 -0.228 2.655", "O -1.669 1.104 0.802", "O -0.032 2.683 -0.632", "O 1.846 1.882 1.312", "O -2.208 -0.616 -1.199", "H 1.154 -1.972 -3.608", "H 2.078 -2.706 -2.401", "H 0.083 1.416 -1.839", "H 0.075 0.673 -3.352", "H -2.135 -0.009 -0.415", "H 1.698 -1.824 2.199", "H 1.480 -3.276 0.265", "H -0.416 -2.040 1.060", "H -3.061 -0.405 -1.607", "H -2.842 -0.905 1.924", "H -3.179 0.389 3.096", "H -1.902 -0.805 3.459", "H 0.793 2.657 -0.107", "H -0.663 2.166 -0.057", "H 1.825 0.180 0.393", "H 1.035 1.639 1.839", "H 2.491 2.220 1.950", "H -0.800 0.018 -2.072"], "saddle 1": ["N 2.619 2.027 -1.327", "Si 1.740 0.594 -1.308", "N 0.249 0.550 -2.384", "F 2.648 -0.324 -2.329", "N 1.565 -0.420 0.039", "Si 1.625 -0.102 1.738", "O -1.604 -0.994 -1.102", "C -2.026 -0.599 0.027", "C -2.524 -1.632 1.014", "O -2.011 0.619 0.380", "O 0.236 1.983 -0.100", "O 0.311 -2.970 -1.105", "O -2.325 1.390 2.973", "H 2.420 2.837 -0.750", "H 3.542 2.054 -1.753", "H -0.536 0.000 -1.924", "H -0.123 1.485 -2.583", "H -2.230 1.076 2.039", "H 2.260 -1.268 2.405", "H 0.293 0.091 2.365", "H 2.440 1.111 1.988", "H -1.501 1.112 3.399", "H -2.848 -2.549 0.504", "H -3.335 -1.230 1.635", "H -1.684 -1.886 1.682", "H -0.642 1.533 0.049", "H 0.028 2.858 -0.462", "H 1.366 -1.396 -0.214", "H 0.066 -3.695 -0.511", "H -0.463 -2.360 -1.093", "H 0.442 0.105 -3.290"], "intermediate 1": ["N 2.224 1.399 -0.517", "Si 1.292 -0.018 -0.180", "N 0.041 -0.438 -1.500", "F 2.418 -1.025 -0.985", "N 1.262 -1.057 1.187", "Si 2.111 -2.553 1.380", "O -2.224 -1.395 -0.211", "C -2.569 -1.023 0.940", "C -3.714 -1.727 1.638", "O -1.988 -0.086 1.587", "O -0.020 1.041 0.583", "O 1.013 2.634 -2.770", "O -0.944 3.017 -0.904", "H 2.119 2.206 0.096", "H 3.207 1.259 -0.747", "H -0.846 -0.796 -1.052", "H -0.226 0.380 -2.061", "H -0.881 3.893 -0.495", "H 3.588 -2.397 1.351", "H 1.746 -3.562 0.354", "H 1.731 -3.090 2.713", "H -0.289 3.025 -1.648", "H -4.339 -2.280 0.925", "H -4.325 -1.009 2.204", "H -3.288 -2.443 2.361", "H -0.877 0.547 0.993", "H -0.358 1.830 0.057", "H 0.674 -0.788 1.974", "H 1.553 2.207 -2.052", "H 1.532 3.398 -3.063", "H 0.377 -1.150 -2.156"], "saddle 2": ["N -0.753 0.379 -2.428", "Si 0.766 0.900 -1.455", "N 1.326 2.499 -1.669", "F 1.722 0.352 -2.786", "N 1.402 -0.372 -0.469", "Si 2.563 -1.568 -0.915", "O -2.188 -1.404 -0.754", "C -2.192 -1.251 0.478", "C -2.787 -2.278 1.406", "O -1.682 -0.208 1.064", "O -0.412 1.427 -0.186", "O 0.826 2.403 2.021", "O 0.174 -0.040 3.128", "H -0.517 -0.087 -3.309", "H -1.348 1.182 -2.661", "H -1.342 -0.276 -1.865", "H 1.021 3.287 -1.107", "H 0.871 -0.696 2.978", "H 2.107 -2.453 -2.020", "H 2.787 -2.423 0.282", "H 3.878 -1.003 -1.317", "H -0.518 -0.246 2.461", "H -1.990 -2.679 2.053", "H -3.253 -3.096 0.844", "H -3.530 -1.799 2.063", "H -1.097 0.572 0.386", "H 0.019 1.907 0.569", "H 1.057 -0.432 0.487", "H 0.370 3.101 2.515", "H 0.647 1.569 2.522", "H 2.073 2.733 -2.314"], "intermediate 2": ["N 0.790 1.759 -0.188", "Si 0.526 0.143 -1.298", "N 1.880 -0.613 -0.491", "F 0.260 -1.276 -2.236", "N 0.625 1.101 -2.739", "Si 0.499 0.524 -4.362", "O -1.794 0.480 1.907", "C -0.888 0.723 2.838", "C -1.456 0.808 4.224", "O 0.307 0.854 2.580", "O -0.964 -0.015 -0.513", "O -1.713 -2.601 0.056", "O 0.691 -2.352 1.386", "H 0.060 2.459 -0.351", "H 0.742 1.517 0.815", "H 1.135 -1.701 0.772", "H 2.365 -1.334 -1.023", "H -0.862 -2.626 0.562", "H 1.547 -0.467 -4.723", "H -0.818 -0.091 -4.674", "H 0.668 1.703 -5.254", "H 0.529 -1.850 2.199", "H -2.319 1.489 4.237", "H -1.820 -0.190 4.519", "H -0.692 1.145 4.934", "H -1.386 0.355 0.985", "H 1.687 2.226 -0.353", "H -1.633 -3.303 -0.607", "H 0.789 2.102 -2.654", "H -1.327 -0.932 -0.537", "H 2.570 -0.036 -0.013"], "saddle 3": ["N 0.657 1.578 -0.081", "Si 0.402 0.043 -1.379", "N 1.818 -0.705 -0.632", "F 0.226 -1.262 -2.469", "N 0.459 1.176 -2.684", "Si 0.364 0.800 -4.369", "O -1.651 0.491 1.831", "C -1.030 0.396 2.916", "C -1.487 1.192 4.120", "O 0.005 -0.342 3.091", "O -1.046 -0.333 -0.636", "O -1.321 -2.904 0.211", "O 0.828 -1.981 1.478", "H -0.127 2.237 -0.107", "H 0.737 1.267 0.892", "H 1.266 -1.488 0.668", "H 2.269 -1.417 -1.207", "H 0.043 -2.463 1.081", "H 1.465 -0.082 -4.838", "H -0.918 0.160 -4.763", "H 0.472 2.089 -5.103", "H 0.419 -1.206 2.165", "H -0.676 1.868 4.436", "H -2.386 1.779 3.895", "H -1.688 0.509 4.960", "H -1.226 0.003 0.282", "H 1.502 2.123 -0.280", "H -1.150 -3.572 -0.470", "H 0.555 2.168 -2.476", "H -1.332 -2.035 -0.265", "H 2.547 -0.089 -0.268"], "intermediate 3": ["N 0.743 1.381 -0.001", "Si 0.278 0.036 -1.365", "N 1.775 -0.908 -0.766", "F 0.009 -1.210 -2.491", "N 0.492 1.188 -2.616", "Si 0.393 0.894 -4.325", "O -1.873 0.677 1.729", "C -1.100 0.721 2.730", "C -1.671 1.109 4.081", "O 0.143 0.464 2.666", "O -1.109 -0.338 -0.556", "O -1.299 -2.910 0.423", "O 1.011 -1.969 1.720", "H 0.094 2.174 -0.043", "H 0.672 1.016 0.972", "H 1.586 -1.340 0.178", "H 2.016 -1.677 -1.401", "H 0.211 -2.419 1.366", "H 1.408 -0.080 -4.799", "H -0.942 0.408 -4.753", "H 0.650 2.197 -4.992", "H 0.672 -1.121 2.095", "H -1.158 2.013 4.446", "H -2.752 1.297 4.031", "H -1.468 0.306 4.806", "H -1.346 0.103 0.320", "H 1.681 1.781 -0.113", "H -1.122 -3.571 -0.263", "H 0.693 2.155 -2.365", "H -1.310 -2.044 -0.050", "H 2.621 -0.335 -0.663"], "saddle 4": ["N -0.136 -1.268 1.935", "Si 0.831 -0.150 0.725", "N 1.445 0.871 -0.811", "F 0.998 -1.507 -0.262", "N 2.396 -0.286 1.499", "Si 3.577 -1.517 1.308", "O -1.157 -0.027 -0.479", "C -2.330 -0.510 -0.257", "C -3.388 -0.222 -1.302", "O -2.621 -1.200 0.746", "O 0.239 1.228 1.500", "O -0.492 0.415 -3.112", "O -1.208 2.805 -0.407", "H -0.118 -0.874 2.879", "H 0.258 -2.211 1.991", "H 2.330 0.475 -1.141", "H 0.818 0.885 -1.627", "H -2.060 3.146 -0.097", "H 4.113 -1.608 -0.079", "H 4.715 -1.222 2.218", "H 3.059 -2.873 1.642", "H -0.966 1.197 -3.428", "H -3.197 -0.863 -2.178", "H -4.393 -0.438 -0.919", "H -3.325 0.822 -1.640", "H -0.255 1.874 0.960", "H -1.133 -1.354 1.643", "H -1.390 1.880 -0.670", "H 2.632 0.460 2.150", "H -0.882 0.227 -2.227", "H 1.639 1.844 -0.560"], "intermediate 4": ["N -0.209 -2.023 1.042", "Si 0.127 -0.243 0.282", "N 0.456 1.629 -0.175", "F 1.503 -0.132 1.293", "N 1.150 -0.877 -1.061", "Si 2.771 -1.444 -0.861", "O -0.775 0.428 1.782", "C -2.026 0.624 2.068", "C -2.267 1.200 3.440", "O -2.966 0.363 1.297", "O -1.300 -0.328 -0.664", "O 1.439 1.008 -3.200", "O -1.410 0.954 -3.091", "H -1.049 -2.064 1.627", "H -0.337 -2.718 0.301", "H -0.062 1.915 -1.011", "H 0.180 2.263 0.580", "H -1.423 0.472 -2.228", "H 3.704 -0.325 -0.577", "H 2.954 -2.464 0.210", "H 3.193 -2.077 -2.140", "H 1.803 0.499 -3.940", "H -3.337 1.354 3.623", "H -1.728 2.156 3.533", "H -1.852 0.517 4.198", "H -2.105 -0.122 -0.139", "H 0.568 -2.349 1.624", "H -0.452 1.046 -3.275", "H 0.611 -1.431 -1.729", "H 1.395 0.363 -2.446", "H 1.446 1.807 -0.363"], "saddle 5": ["N -1.279 1.273 1.961", "Si -0.254 0.541 0.461", "N -0.482 2.247 -0.412", "F 1.123 1.192 1.224", "N 0.867 -0.122 -0.915", "Si 2.604 -0.346 -0.601", "O -0.011 -0.945 1.473", "C -0.369 -2.187 1.284", "C 0.137 -3.139 2.332", "O -1.057 -2.559 0.324", "O -1.697 0.003 -0.292", "O 0.547 1.475 -2.866", "O -1.976 0.546 -3.043", "H -2.236 1.518 1.691", "H -1.359 0.582 2.713", "H -1.468 2.495 -0.529", "H -0.034 3.014 0.097", "H -1.987 0.327 -2.085", "H 3.261 0.977 -0.597", "H 2.851 -1.069 0.663", "H 3.142 -1.150 -1.726", "H 1.335 1.572 -3.419", "H -0.233 -4.156 2.152", "H -0.178 -2.791 3.328", "H 1.238 -3.135 2.318", "H -1.751 -0.975 -0.268", "H -0.855 2.107 2.379", "H -1.054 0.896 -3.162", "H 0.464 -1.001 -1.258", "H 0.778 0.584 -1.859", "H -0.066 2.229 -1.370"], "intermediate 5": ["N -1.310 1.230 1.959", "Si -0.272 0.528 0.465", "N -0.523 2.204 -0.429", "F 1.095 1.203 1.220", "N 0.889 -0.128 -0.921", "Si 2.647 -0.262 -0.600", "O 0.027 -0.955 1.460", "C -0.333 -2.202 1.303", "C 0.205 -3.132 2.354", "O -1.047 -2.594 0.371", "O -1.683 -0.058 -0.302", "O 0.438 1.585 -2.894", "O -1.964 0.442 -3.071", "H -2.279 1.432 1.692", "H -1.355 0.548 2.722", "H -1.514 2.443 -0.532", "H -0.073 2.984 0.057", "H -1.973 0.229 -2.113", "H 3.224 1.096 -0.597", "H 2.894 -0.976 0.668", "H 3.221 -1.042 -1.723", "H 1.175 1.880 -3.446", "H -0.154 -4.156 2.196", "H -0.097 -2.774 3.350", "H 1.306 -3.112 2.320", "H -1.728 -1.035 -0.251", "H -0.919 2.088 2.361", "H -1.074 0.879 -3.177", "H 0.524 -1.034 -1.237", "H 0.775 0.518 -1.796", "H -0.123 2.174 -1.409"], "saddle 6": ["N -1.313 1.219 1.926", "Si -0.266 0.545 0.424", "N -0.468 2.141 -0.497", "F 1.114 1.178 1.201", "N 0.942 -0.198 -0.932", "Si 2.695 -0.328 -0.551", "O 0.032 -0.958 1.435", "C -0.363 -2.195 1.329", "C 0.196 -3.113 2.382", "O -1.125 -2.600 0.439", "O -1.656 -0.091 -0.350", "O 0.343 1.776 -2.840", "O -2.018 0.413 -3.072", "H -2.280 1.419 1.651", "H -1.360 0.540 2.692", "H -1.449 2.416 -0.582", "H 0.018 2.920 -0.050", "H -1.966 0.196 -2.113", "H 3.268 1.031 -0.560", "H 2.883 -1.019 0.737", "H 3.303 -1.132 -1.638", "H 0.900 2.495 -3.170", "H -0.188 -4.133 2.262", "H -0.065 -2.726 3.380", "H 1.295 -3.115 2.311", "H -1.715 -1.064 -0.242", "H -0.927 2.081 2.323", "H -1.205 0.953 -3.206", "H 0.575 -1.112 -1.220", "H 0.846 0.404 -1.784", "H -0.047 2.055 -1.684"], "intermediate 6": ["N -1.284 1.132 1.985", "Si -0.221 0.490 0.468", "N -0.255 2.062 -0.402", "F 1.174 0.963 1.337", "N 0.998 -0.348 -0.858", "Si 2.749 0.070 -0.774", "O -0.022 -1.103 1.436", "C -0.678 -2.223 1.479", "C -0.110 -3.238 2.437", "O -1.687 -2.466 0.795", "O -1.609 -0.071 -0.367", "O 0.570 1.977 -2.998", "O -1.707 0.261 -3.106", "H -0.835 1.924 2.455", "H -2.207 1.450 1.677", "H -1.201 2.398 -0.587", "H 0.242 2.812 0.078", "H -1.719 0.122 -2.128", "H 2.904 1.534 -0.755", "H 3.319 -0.589 0.416", "H 3.378 -0.483 -1.997", "H 0.481 2.858 -3.391", "H -0.712 -4.155 2.446", "H -0.072 -2.804 3.448", "H 0.925 -3.473 2.143", "H -1.859 -0.985 -0.107", "H -1.440 0.417 2.702", "H -0.950 0.871 -3.234", "H 0.893 -1.367 -0.787", "H 0.631 -0.123 -1.789", "H 0.306 2.087 -2.024"], "saddle 7": ["N -0.513 1.992 -1.028", "Si -0.870 0.394 -0.387", "N -1.780 -0.333 -1.940", "F -2.397 0.599 0.250", "N -1.575 -1.946 0.771", "Si -0.467 -3.264 0.507", "O -0.273 0.705 1.279", "C 0.914 0.624 1.821", "C 0.977 1.124 3.237", "O 1.907 0.172 1.234", "O 0.432 -0.562 -0.855", "O 2.215 2.496 -0.873", "O 2.025 0.467 -2.927", "H -1.038 2.746 -0.584", "H -0.628 2.100 -2.036", "H -2.613 0.209 -2.191", "H -2.095 -1.295 -1.783", "H -2.542 -2.114 0.488", "H -0.414 -3.552 -0.945", "H -0.868 -4.525 1.196", "H 0.863 -2.873 1.022", "H -1.172 -0.361 -2.765", "H 0.648 2.174 3.267", "H 0.275 0.544 3.856", "H 1.993 1.036 3.640", "H 1.177 -0.475 -0.220", "H 1.221 2.358 -0.879", "H 2.263 1.245 -2.382", "H -1.598 -1.574 1.722", "H 2.522 1.901 -0.170", "H 1.412 -0.012 -2.327"], "the products' complex": ["N 1.161 -0.801 2.689", "Si 1.569 -0.595 0.801", "N 0.745 -2.063 0.440", "F 3.163 -0.626 1.191", "N -2.016 1.085 -1.330", "Si -2.629 2.423 -0.402", "O 2.049 -0.453 -0.959", "C 1.774 0.411 -1.893", "C 2.349 0.081 -3.242", "O 1.088 1.429 -1.701", "O 0.851 0.889 0.883", "O -2.031 -1.261 0.256", "O -1.754 -0.509 2.873", "H 1.509 -1.677 3.092", "H 1.578 -0.044 3.239", "H 0.579 -2.759 1.165", "H 0.924 -2.516 -0.453", "H -2.542 0.853 -2.176", "H -1.831 2.520 0.843", "H -2.568 3.741 -1.094", "H -4.048 2.138 -0.078", "H -1.092 -1.563 0.229", "H 2.115 0.864 -3.973", "H 3.440 -0.043 -3.155", "H 1.938 -0.883 -3.581", "H 0.806 1.336 0.005", "H 0.137 -0.761 2.859", "H -1.949 -0.772 1.937", "H -1.022 1.136 -1.573", "H -2.045 -0.444 -0.310", "H -2.249 -1.137 3.419"], "saddle 8": ["N 2.741 1.837 0.282", "Si 1.671 0.606 -0.127", "N 0.427 0.982 -1.416", "F 2.636 -0.284 -1.121", "N 1.081 -0.561 0.957", "Si 0.921 -0.557 2.680", "O -1.968 -0.116 -0.649", "C -2.456 0.065 0.510", "C -3.282 -1.055 1.112", "O -2.254 1.107 1.196", "O 0.207 2.070 1.064", "O -0.435 -2.344 -1.299", "O 0.732 -0.979 -3.548", "H 2.552 2.567 0.959", "H 3.724 1.760 0.035", "H 0.392 1.979 -1.653", "H 0.615 0.452 -2.288", "H 0.181 -0.979 -4.347", "H 1.271 -1.908 3.189", "H -0.450 -0.247 3.156", "H 1.854 0.442 3.253", "H 1.620 -1.218 -3.857", "H -3.853 -1.589 0.339", "H -3.955 -0.684 1.897", "H -2.583 -1.775 1.571", "H -0.748 1.764 1.071", "H 0.185 2.996 0.779", "H 0.774 -1.418 0.486", "H 0.007 -1.975 -2.090", "H -1.064 -1.636 -1.036", "H -0.542 0.695 -1.106"], "intermediate 7": ["N 0.558 -2.321 -0.758", "Si 0.656 -0.464 -0.125", "N -0.109 0.073 -1.585", "F -0.352 -0.936 1.089", "N 2.349 -0.606 0.164", "Si 3.409 0.596 0.822", "O -1.328 1.955 0.902", "C -0.103 2.105 0.948", "C 0.531 3.365 1.474", "O 0.757 1.209 0.552", "O -2.206 -3.159 -1.289", "O -3.385 0.159 1.170", "O -2.904 -0.535 -1.491", "H 0.906 -2.973 -0.049", "H 1.117 -2.490 -1.602", "H -0.045 1.065 -1.806", "H 0.026 -0.470 -2.436", "H 2.810 -1.478 -0.089", "H 3.078 0.993 2.214", "H 4.760 -0.029 0.849", "H 3.507 1.829 0.002", "H -2.577 0.721 1.138", "H -0.229 4.100 1.763", "H 1.195 3.790 0.705", "H 1.160 3.116 2.343", "H -2.338 -3.591 -2.146", "H -0.411 -2.624 -0.977", "H -3.189 -0.318 -0.574", "H -3.139 -0.600 1.720", "H -2.549 -2.236 -1.410", "H -1.957 -0.246 -1.516"]}, "run_times": ["search by a learned potential (OrbMol-v2) plus a model of solvation (31 atoms): 759 s on 32 vCPUs (AMD EPYC).", "convergence of saddles, with the descents to their ends, by B3LYP-D4 in C-PCM water, in PySCF, 18 runs (31 atoms): 102 to 1,212 s each on 16 vCPUs (AMD EPYC, Intel Xeon).", "relaxation of the lowest candidates by B3LYP-D4 in C-PCM water, in PySCF, 9 runs (31 atoms): 184 to 875 s each on 16 vCPUs (AMD EPYC, Intel Xeon).", "vibrations by B3LYP-D4 in C-PCM water, in PySCF, 17 runs (31 atoms): 546 to 1,120 s each on 32 vCPUs (AMD EPYC, Intel Xeon).", "def2-TZVPD single points in PySCF, in four functionals in SMD water, and in ωB97M-V also in C-PCM and a vacuum, 22 runs (31 atoms): 561 to 1,022 s each on 8 vCPUs (AMD EPYC, Intel Xeon).", "search by a learned potential (OrbMol-v2) plus a model of solvation, 3 runs (14 to 17 atoms): 131 to 685 s each on 16 vCPUs (AMD EPYC, Intel Xeon).", "relaxation of the lowest candidates by B3LYP-D4 in C-PCM water, in PySCF, 5 runs (7 to 17 atoms): 19 to 272 s each on 4 vCPUs (AMD EPYC).", "vibrations by B3LYP-D4 in C-PCM water, in PySCF, 3 runs (14 to 17 atoms): 131 to 147 s each on 16 vCPUs (AMD EPYC).", "search by a learned potential (OrbMol-v2) plus a model of solvation, 2 runs (7 to 8 atoms): 22 s each on 4 vCPUs (AMD EPYC).", "vibrations by B3LYP-D4 in C-PCM water, in PySCF, 2 runs (7 to 8 atoms): 32 to 50 s each on 4 vCPUs (AMD EPYC).", "def2-TZVPD single points in PySCF, in four functionals in SMD water, and in ωB97M-V also in C-PCM and a vacuum, 5 runs (7 to 17 atoms): 44 to 190 s each on 4 vCPUs (AMD EPYC, Intel Xeon)."]}